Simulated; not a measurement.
{"formula": "Gd2TeS2", "space_group": "P-3m1", "property": "orbital make-up of the electronic states", "method": {"name": "r²SCAN+rVV10, with Löwdin's projections of the states", "program": "our DFT code", "known_error": "In our tests on 61 crystals, our DFT code and VASP agreed within 0.05 eV on a centre and 1 point on a share nine times in ten, but another choice of orbitals often changes a share by 10 to 60% of itself, and typically moves a centre by 0.1 eV, or by 0.3 for an early metal's d and 0.7 for a metal's p."}, "notes": ["Our DFT code projects the states on free atoms' orbitals, made orthogonal by Löwdin's method, and our own script averages over energy, so counts and shares are approximate.", "A shell's centre is the mean energy of the middle 80% of its filled states, over all its element's atoms, and its marks are the means around their 10% and 90% points. Its count includes its share of the bonds, so a formally empty shell has one too.", "r²SCAN puts Gd's filled 4f states about 3 eV too high, and its empty ones too low.", "Energies are from the valence-band top, and states are counted down to −12 eV, or −17 for Gd 5d, Te 5s, Te 5p and S 3p. A shell may have gaps between its marks, so its centre is a mean and needn't be a level. Weight in a distant band can pull a mark far out, and the centre too.", "The shares of the highest filled and the lowest empty state are means over any states that are degenerate with them. Those within 0.3 eV can differ, since a flatter band nearby can outweigh that state.", "The rest of the states lies in shells that aren't named, such as most elements' outer s, or in no orbital, as between the atoms. Most metals' empty p shells aren't projected on, so their neighbours' counts and shares take in part of that weight.", "The d shell of Gd is wide enough to take in part of the neighbours' states, so its weight in the filled states can be too high.", "These states are calculated without spin–orbit coupling, which would split Gd 4f and Te 5p.", "The remaining notes are on the crystal's structure and ground state.", "The gap in r²SCAN+rVV10 is typically 20 to 30% too narrow, by our tests.", "With spin–orbit coupling a gap in r²SCAN+rVV10 is usually too narrow, so it needn't be nearer the real one than the gap without.", "r²SCAN+rVV10 can choose the wrong magnetic order, or give one to a crystal that really has none."], "values": {"filled_shells": {"Gd 5d": {"electrons_per_atom": 1.8, "centre_eV": null, "lower_mark_eV": null, "upper_mark_eV": -1.1}, "Gd 4f": {"electrons_per_atom": 7.1, "centre_eV": -4.84, "lower_mark_eV": -4.9, "upper_mark_eV": -4.8}, "Te 5s": {"electrons_per_atom": 1.7, "centre_eV": -10.24, "lower_mark_eV": -10.4, "upper_mark_eV": -9.8}, "Te 5p": {"electrons_per_atom": 4.7, "centre_eV": -1.71, "lower_mark_eV": -3.4, "upper_mark_eV": -0.7}, "S 3p": {"electrons_per_atom": 4.7, "centre_eV": -2.58, "lower_mark_eV": -3.9, "upper_mark_eV": -1.0}}, "shares_within_0.3_eV_of_the_valence_band_top_percent": {"S 3p": 45, "Te 5p": 44, "Gd 5d": 5, "Gd 4f": 4, "the rest": 2}, "shares_within_0.3_eV_of_the_conduction_band_bottom_percent": {"Gd 4f": 70, "Gd 5d": 23, "S 3p": 1, "the rest": 4}, "shares_of_the_highest_filled_state_percent": {"S 3p": 55, "Te 5p": 36, "Gd 4f": 5, "Gd 5d": 3, "the rest": 2}, "shares_of_the_lowest_empty_state_percent": {"Gd 5d": 65, "Gd 4f": 26, "S 3p": 2, "Te 5s": 2, "the rest": 5}}, "structure": {"cell": {"a": 4.51, "c": 7.633}, "sites": [["Gd", "2d", "1/3", "2/3", 0.2673], ["Te", "1a", 0, 0, 0], ["S", "2d", "1/3", "2/3", 0.6347]], "relaxed_in": "r²SCAN+rVV10", "starting_structure": "a calculated one from the Open Quantum Materials Database"}, "ground_state": {"method": "r²SCAN+rVV10", "program": "our DFT code", "energy_above_hull_meV_per_atom": 2, "magnetic_order": "antiferromagnetic"}, "notes_on_the_results": {"notes": ["Part of Gd 5d lies far down, among the s bands, which pull its lower mark down to −11.3 eV, and can pull its centre too, which comes out at −3.44 eV, so neither is given as a value."]}, "run_times": {"this_property": ["Our DFT code, r²SCAN+rVV10 single point with density of states (10 atoms, 96 k-points, 672-point k-mesh for the density of states, spin-polarised): 79 s on 16 vCPUs (Intel Xeon)."]}}